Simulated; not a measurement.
{"material": "amorphous SiO₂/largely crystalline HfO₂ with an oxide layer of 75% Ti and 25% Eu", "family": "dipole layers between amorphous silica and largely crystalline hafnia", "design": {"dopant": "Eu", "codopant": "Ti", "share": 75}, "added_cations_1e14_per_cm2": {"Eu": 1.81, "Ti": 5.44}, "method": "Learned potentials made this structure. NEP89 quenched the two films, and PET-MAD relaxed them, and then, with every mass set to 25 u, melted the middle of the stack at 5000 K, held it at 3200 K for 4.5 ps, cooled it to 1400 K in 9 ps and then to 100 K, and relaxed it. r²SCAN in VASP at 420 eV (PAW, Γ point, dipole correction) then relaxed it for up to 12 steps, towards 0.12 eV/Å. Atoms tagged 0 stayed where the potentials put them, and those tagged 2 moved as one body. A threshold shift is the vacuum step of a blank, which is the same stack with a layer of HfO₂, less this stack's. The learned potential is poor for open 4f shells, so it melted Y in place of Eu, and only the DFT relaxation tells the two apart. There Eu is trivalent, with its 4f electrons held in the core, so their levels are left out of the gap. Our DFT code has no PAW file of Eu, Gd or Yb with 4f in the core, so VASP calculated these cells. The undoped ones are our DFT code's.", "check_against_measurements": "This method missed its check: for six elements, differences between mean shifts were 0.32 V off, where 0.25 was allowed and predicting no change gives 0.44. That supports a large change's direction, and not its size. The other quantities are unchecked. No measured shift was compared for Eu. Measured with Ti alone, in other stacks: about +0.25 V for 1 nm of its oxide (Maeng et al., Applied Physics Letters 96, 082905, 2010).", "limits": "There is no silicon channel, gate metal or fixed charge, and the layer was put at the interface by hand. The potentials have no explicit long-range electrostatics. PET-MAD's energies favour large dipoles more than r²SCAN's do, so it probably exaggerates differences between layers. The slab's free faces can set its gap. The melt's height is fixed by an assumed volume for each oxide, which the added thickness mostly repeats.", "note": "This is one small glass. Its step scatters from glass to glass by 0.6 to 1.2 V, depending on the layer, so only the mean of many is a prediction. A state's shares are of its weight inside VASP's PAW spheres, and another division would give other shares.", "zero_of_the_shifts": "The blank only adds HfO₂ to HfO₂, which should shift nothing, yet its vacuum step lies 0.26 ± 0.05 V from that of the stack with no layer, for an unknown cause. So the zero of these shifts is unsure by about that much, and those from the blank were mostly more negative than the measured ones. This layer's mean shift is negative from the blank and positive from the stack with no layer, so the calculation doesn't show which way it moves a threshold.", "threshold_shift_of_all_cells_V": {"mean": -0.197, "standard_error": 0.057, "cells": 125, "mean_from_the_stack_with_no_layer": 0.061}, "r2SCAN": {"vacuum_step_hafnia_less_silica_eV": -0.751, "slab_gap_eV": 2.679, "highest_filled_state_shares": {"O": 0.94, "Si": 0.0, "Hf": 0.06, "Ti": 0.0, "Eu": 0.0}, "lowest_empty_state_shares": {"O": 0.11, "Si": 0.01, "Hf": 0.0, "Ti": 0.88, "Eu": 0.0}, "threshold_shift_V": -0.875, "largest_force_left_eV_per_angstrom": 0.177, "dopants": {"Eu": {"effective_coordination_number": 5.42, "oxygen_bond_angstrom": 2.302, "share_of_its_oxygens_on_Si": 0.18, "share_of_its_oxygens_on_Hf": 0.64}, "Ti": {"effective_coordination_number": 3.94, "oxygen_bond_angstrom": 1.85, "share_of_its_oxygens_on_Si": 0.43, "share_of_its_oxygens_on_Hf": 0.38}}, "Si_O_Si_bridges": 42, "oxygens_on_one_Si": 12, "O_O_bonds": 0}, "structure_from_the_learned_potentials": {"cell_angstrom": [10.5, 10.5, 29.0], "elements": "O O O Si O Si Si Si O O O O O O Si O Si Si O O O O O O Si O Si O O Si Si Si O Si O O O Si Si O O O O O O O O Si O O O Si O Si O O O O O O Si O Si O Si O Si O Si O Si O O O O O O O Hf O O O O O O Hf Hf Hf O Hf O Hf O O Hf O O O O O O O O O O Hf O O Hf O O O O Hf O Hf Hf O O O O Hf O Hf O O Hf O O O Hf Hf O O Hf Hf Hf Hf O Hf Hf O O Hf O O O Ti Ti O O O O Eu Ti Eu O O Ti O O O Ti O O O Ti", "tags": "10100011111111100111100011000101010111110011101110101110000000100111000011211211212212221111122212121121122211221111222221211221111121222221222111111111111111111111111", "positions_angstrom": [[5.691, 7.83, 11.503], [4.009, 0.845, 5.728], [3.133, 0.964, 10.346], [4.506, 9.771, 5.843], [3.148, 3.468, 6.195], [2.521, 4.906, 6.792], [3.421, 5.024, 9.758], [9.07, 2.995, 9.268], [5.44, 2.029, 14.954], [9.978, 6.039, 10.906], [7.424, 10.333, 11.628], [9.93, 9.878, 12.25], [2.126, 5.699, 10.458], [8.059, 5.072, 12.394], [5.146, 3.025, 13.756], [4.399, 2.02, 8.088], [7.486, 9.611, 6.034], [4.189, 2.053, 9.692], [1.017, 1.466, 12.186], [5.581, 1.719, 10.504], [4.827, 10.372, 12.188], [7.993, 0.663, 5.893], [10.472, 0.589, 6.277], [8.596, 8.468, 5.62], [5.956, 0.209, 11.029], [7.406, 6.283, 10.258], [9.773, 7.464, 6.176], [3.448, 8.718, 5.132], [9.188, 4.302, 8.305], [0.607, 0.096, 13.07], [3.411, 1.947, 6.79], [8.478, 6.327, 11.472], [0.634, 7.739, 5.286], [0.178, 2.824, 11.816], [2.069, 1.305, 7.449], [3.59, 7.572, 13.328], [1.43, 9.646, 17.619], [8.652, 9.242, 11.522], [0.964, 6.699, 10.974], [7.876, 3.216, 10.384], [2.666, 6.396, 6.084], [0.243, 10.16, 8.673], [8.956, 8.891, 9.963], [3.522, 3.455, 10.132], [1.167, 3.935, 12.476], [9.349, 5.873, 6.103], [5.741, 9.853, 9.711], [2.078, 7.217, 13.825], [0.947, 7.985, 9.995], [8.902, 1.745, 8.171], [0.302, 0.433, 14.567], [9.834, 4.478, 6.817], [4.775, 5.632, 10.386], [7.847, 3.51, 12.021], [10.427, 2.871, 10.2], [1.863, 9.152, 6.972], [10.144, 7.732, 7.753], [6.03, 9.548, 5.261], [9.42, 3.087, 6.011], [0.948, 4.583, 6.966], [9.185, 1.55, 6.571], [3.348, 5.159, 8.149], [5.875, 6.801, 10.262], [7.209, 9.273, 7.597], [2.166, 7.961, 5.857], [6.438, 3.104, 12.755], [10.302, 8.665, 9.076], [9.207, 2.744, 12.526], [1.078, 0.036, 7.333], [4.611, 9.432, 7.44], [5.838, 8.989, 8.395], [5.655, 7.423, 8.784], [1.475, 5.917, 18.435], [5.911, 4.31, 20.276], [1.682, 4.248, 23.816], [7.029, 1.024, 16.856], [0.268, 7.675, 20.201], [4.121, 0.738, 23.866], [1.273, 9.496, 19.638], [10.458, 4.244, 20.233], [1.718, 2.501, 21.859], [3.991, 7.094, 16.034], [1.681, 0.747, 23.812], [6.934, 7.742, 23.817], [0.399, 0.802, 20.239], [5.559, 4.242, 22.343], [0.311, 4.244, 22.34], [8.227, 5.991, 23.44], [3.001, 8.21, 19.578], [10.155, 2.481, 19.272], [4.597, 9.515, 17.487], [6.287, 2.492, 19.572], [8.374, 7.789, 12.204], [4.124, 4.24, 23.867], [5.559, 0.74, 22.344], [9.372, 0.743, 23.868], [3.704, 2.496, 13.025], [1.72, 9.492, 21.858], [5.623, 0.678, 20.304], [9.375, 4.242, 23.866], [6.931, 9.599, 18.692], [8.454, 9.078, 16.32], [9.69, 2.495, 22.05], [3.082, 4.186, 20.245], [5.8, 7.881, 20.211], [8.225, 9.49, 23.442], [9.695, 9.496, 22.053], [4.442, 2.49, 22.053], [7.892, 8.641, 20.063], [9.682, 3.982, 17.824], [6.969, 5.993, 21.857], [9.693, 5.993, 22.047], [6.678, 6.333, 16.744], [10.124, 5.958, 19.134], [9.401, 9.531, 19.023], [2.912, 6.06, 19.747], [8.224, 2.492, 23.443], [4.444, 9.489, 22.05], [6.97, 9.487, 21.86], [6.934, 4.244, 23.813], [1.683, 7.741, 23.81], [5.29, 0.318, 15.959], [1.72, 5.989, 21.854], [2.855, 8.814, 16.512], [9.627, 6.542, 17.234], [4.444, 5.99, 22.05], [0.308, 0.746, 22.343], [4.545, 2.292, 18.577], [3.002, 0.228, 19.796], [1.502, 2.374, 18.318], [4.678, 9.513, 19.483], [2.939, 2.312, 19.684], [9.375, 7.74, 23.863], [6.768, 3.909, 17.933], [0.311, 7.742, 22.338], [5.562, 7.74, 22.343], [2.975, 5.99, 23.439], [2.974, 2.492, 23.442], [4.124, 7.74, 23.867], [8.164, 2.826, 16.925], [2.975, 9.489, 23.441], [6.967, 2.491, 21.86], [6.931, 0.741, 23.813], [6.344, 5.707, 18.856], [4.476, 6.015, 18.552], [8.192, 2.014, 19.181], [4.523, 4.438, 14.384], [5.262, 6.058, 15.496], [5.235, 8.255, 13.248], [8.755, 3.675, 15.334], [6.088, 6.899, 14.159], [2.119, 9.963, 12.793], [3.192, 0.14, 15.72], [10.382, 4.973, 15.772], [8.344, 7.228, 16.125], [1.228, 1.18, 16.336], [1.173, 7.204, 12.488], [8.116, 6.743, 19.388], [2.408, 3.954, 13.873], [5.622, 9.503, 14.584], [1.574, 3.187, 15.188], [1.65, 8.175, 15.03], [8.407, 10.299, 17.62], [9.116, 6.523, 14.772], [9.665, 1.295, 17.282], [1.942, 5.672, 14.414], [3.167, 0.776, 12.131]]}, "structure_after_r2SCAN": {"cell_angstrom": [10.5, 10.5, 29.0], "elements": "O O O Si O Si Si Si O O O O O O Si O Si Si O O O O O O Si O Si O O Si Si Si O Si O O O Si Si O O O O O O O O Si O O O Si O Si O O O O O O Si O Si O Si O Si O Si O Si O O O O O O O Hf O O O O O O Hf Hf Hf O Hf O Hf O O Hf O O O O O O O O O O Hf O O Hf O O O O Hf O Hf Hf O O O O Hf O Hf O O Hf O O O Hf Hf O O Hf Hf Hf Hf O Hf Hf O O Hf O O O Ti Ti O O O O Eu Ti Eu O O Ti O O O Ti O O O Ti", "tags": "10100011111111100111100011000101010111110011101110101110000000100111000011211211212212221111122212121121122211221111222221211221111121222221222111111111111111111111111", "positions_angstrom": [[5.757, 7.774, 11.544], [4.009, 0.845, 5.728], [3.204, 0.876, 10.3], [4.506, 9.771, 5.843], [3.148, 3.468, 6.195], [2.521, 4.906, 6.792], [3.405, 4.976, 9.752], [9.108, 2.979, 9.251], [5.59, 1.712, 14.994], [9.946, 5.935, 10.919], [7.49, 10.291, 11.606], [10.013, 9.689, 12.025], [2.052, 5.59, 10.376], [7.991, 4.953, 12.37], [5.317, 2.698, 13.779], [4.399, 2.02, 8.088], [7.486, 9.611, 6.034], [4.232, 2.012, 9.695], [1.063, 1.278, 12.05], [5.636, 1.683, 10.486], [4.911, 10.308, 12.186], [7.993, 0.663, 5.893], [10.472, 0.589, 6.277], [8.596, 8.468, 5.62], [6.016, 0.174, 11.029], [7.371, 6.186, 10.238], [9.773, 7.464, 6.176], [3.448, 8.718, 5.132], [9.188, 4.302, 8.305], [0.629, -0.09, 12.907], [3.411, 1.947, 6.79], [8.437, 6.214, 11.462], [0.634, 7.739, 5.286], [0.3, 2.687, 11.712], [2.069, 1.305, 7.449], [3.713, 7.312, 13.346], [1.457, 9.066, 17.478], [8.638, 9.127, 11.452], [0.932, 6.6, 10.945], [7.934, 3.132, 10.38], [2.666, 6.396, 6.084], [0.243, 10.16, 8.673], [8.887, 8.791, 9.88], [3.564, 3.413, 10.139], [1.37, 3.718, 12.361], [9.349, 5.873, 6.103], [5.77, 9.826, 9.719], [2.187, 6.94, 13.766], [0.901, 7.924, 10.007], [8.902, 1.745, 8.171], [0.18, 0.208, 14.373], [9.834, 4.478, 6.817], [4.715, 5.652, 10.395], [7.935, 3.376, 12.019], [10.502, 2.809, 10.112], [1.863, 9.152, 6.972], [10.144, 7.732, 7.753], [6.03, 9.548, 5.261], [9.42, 3.087, 6.011], [0.948, 4.583, 6.966], [9.185, 1.55, 6.571], [3.348, 5.159, 8.149], [5.86, 6.781, 10.268], [7.209, 9.273, 7.597], [2.166, 7.961, 5.857], [6.608, 2.806, 12.791], [10.292, 8.653, 9.075], [9.354, 2.695, 12.457], [1.078, 0.036, 7.333], [4.611, 9.432, 7.44], [5.838, 8.989, 8.395], [5.655, 7.423, 8.784], [1.537, 5.055, 18.119], [5.965, 3.36, 20.014], [1.816, 3.366, 23.559], [7.088, 0.484, 17.032], [0.44, 6.818, 19.96], [4.255, -0.143, 23.609], [1.385, 8.666, 19.418], [10.65, 3.439, 20.041], [1.852, 1.619, 21.603], [4.007, 6.601, 16.051], [1.815, -0.134, 23.556], [7.068, 6.86, 23.56], [0.498, -0.067, 20.025], [5.693, 3.36, 22.086], [0.445, 3.362, 22.084], [8.361, 5.109, 23.184], [3.103, 7.407, 19.123], [10.312, 1.663, 19.185], [4.74, 8.961, 17.369], [6.452, 1.618, 19.185], [8.359, 7.691, 12.177], [4.258, 3.359, 23.61], [5.693, -0.142, 22.087], [9.506, -0.138, 23.612], [3.875, 2.231, 13.004], [1.854, 8.61, 21.602], [5.676, -0.09, 20.035], [9.509, 3.361, 23.61], [7.043, 8.774, 18.56], [8.504, 8.516, 16.138], [9.824, 1.613, 21.794], [3.223, 3.333, 19.929], [5.905, 6.963, 19.962], [8.359, 8.608, 23.185], [9.829, 8.614, 21.796], [4.576, 1.608, 21.796], [8.059, 7.797, 19.859], [9.828, 3.286, 17.714], [7.103, 5.111, 21.601], [9.827, 5.111, 21.79], [6.793, 5.736, 16.756], [10.21, 5.115, 18.937], [9.504, 8.715, 18.841], [2.979, 5.192, 19.41], [8.358, 1.61, 23.187], [4.578, 8.608, 21.794], [7.104, 8.605, 21.603], [7.068, 3.363, 23.557], [1.817, 6.859, 23.553], [5.232, 0.115, 16.163], [1.854, 5.107, 21.598], [2.972, 8.351, 16.462], [9.669, 5.948, 17.125], [4.578, 5.108, 21.794], [0.442, -0.136, 22.086], [4.664, 1.326, 18.034], [3.126, -0.606, 19.633], [1.648, 1.61, 18.229], [4.804, 8.67, 19.302], [3.177, 1.449, 19.418], [9.509, 6.859, 23.606], [6.964, 3.209, 17.767], [0.445, 6.86, 22.082], [5.696, 6.858, 22.087], [3.109, 5.108, 23.182], [3.108, 1.61, 23.185], [4.258, 6.858, 23.61], [8.392, 2.21, 16.768], [3.109, 8.607, 23.184], [7.101, 1.609, 21.604], [7.065, -0.141, 23.557], [6.435, 4.92, 18.795], [4.584, 5.13, 18.295], [8.378, 1.278, 19.147], [4.684, 4.122, 14.357], [5.348, 5.64, 15.538], [5.38, 8.013, 13.382], [8.953, 3.092, 15.204], [6.222, 6.637, 14.308], [2.161, 9.789, 12.755], [3.251, -0.269, 15.745], [10.574, 4.488, 15.641], [8.398, 6.654, 15.996], [1.292, 0.711, 16.146], [1.25, 7.03, 12.459], [8.265, 5.888, 19.276], [2.597, 3.673, 13.769], [5.587, 9.29, 14.661], [1.777, 2.806, 15.041], [1.732, 7.855, 14.99], [8.489, 9.621, 17.528], [9.218, 5.992, 14.636], [9.754, 0.609, 17.193], [2.075, 5.374, 14.308], [3.239, 0.586, 12.083]]}, "run_times": ["melt and quench of 2 cells with the learned potential PET-MAD, 64 runs (167 atoms): 2,162 to 5,588 s each on 4 vCPUs (AMD EPYC, Intel Xeon).", "r²SCAN relaxation in VASP, 128 runs (167 atoms): 905 to 18,581 s each on 16 vCPUs (AMD EPYC, Intel Xeon).", "HSE06 single point in VASP, 4 runs (167 atoms): 1,545 to 2,309 s each on 16 vCPUs (AMD EPYC)."]}